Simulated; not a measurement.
{"formula": "Ta2Rh5Al", "space_group": "Pbam", "property": "optical response and colour of a metal", "method": {"name": "r²SCAN", "program": "dft", "known_error": "In our tests on 21 metals, its reflectance near 633 nm missed the measured one by 4 percentage points in the median, but by 19 to 28 in copper, TiN and AuAl₂, and in an earlier test by 38 in VN."}, "notes": ["The spectrum is that of independent particles, without local fields or spin–orbit coupling. The free electrons' damping isn't calculated, but taken as 0.1 eV. The transitions between bands are smeared by 0.1 eV, and their lifetimes, which would smooth peaks and dips, are left out.", "A reflectance is a flat surface's at normal incidence, and the colour is that of its mirror reflection in daylight. They and ε are means over polarisations. The film is free-standing and has that mean ε, and the sunlight is AM1.5G. The sphere is far smaller than the wavelength, and a value for a range is a mean over photon energy. The dip is the lowest clear local minimum from 390 to 750 nm, and its place is only rough.", "The lowest plasmon is taken as the first energy at which ε₁ rises through zero with an ε₂ under 2, or under 5 if that zero is sharp. The strongest peak of energy loss can lie far higher. Over 8 eV ε₁ often grazes zero, so the plasmon can be many eV wide, and another zero could have counted. Its energy hasn't been tested against measurement."], "structure": {"cell": {"a": 5.428, "b": 10.645, "c": 4.022}, "sites": [["Ta", "4g", 0.181, 0.1406, 0], ["Rh", "2b", 0, 0, 0.5], ["Rh", "4g", 0.1928, 0.3917, 0], ["Rh", "4h", 0.0728, 0.7426, 0.5], ["Al", "2d", 0, 0.5, 0.5]], "relaxed_in": "r²SCAN", "starting_structure": "a guess, made by putting other elements into another crystal's structure, and relaxing or resizing it with learned potentials"}, "values": {"unscreened_plasma_energy_of_free_electrons_eV": 1.8, "least_unscreened_plasma_energy_over_polarisations_eV": 1.59, "polarisation_of_plasmon_and_onset": "along c", "lowest_plasmon_eV": 14.26, "interband_onset_eV": null, "reflectance_percent": {"450 nm": 55, "550 nm": 54, "633 nm": 54, "650 nm": 53}, "permittivity_at_633_nm": {"ε1": 18, "ε2": 26}, "dip_in_reflectance": {"wavelength_nm": 660, "reflectance_percent": 53}, "interband_ε2": {"0.5 eV": 38, "0.75 eV": 37, "1 eV": 33, "1.25 eV": 30, "1.5 eV": 31, "2 eV": 27, "3 eV": 32, "5 eV": 11}, "colour_CIELAB": {"L*": 79, "a*": 0, "b*": -1, "C*": 1}, "sunlight_absorbed_by_an_opaque_piece_percent": 44, "daylight_through_a_10_nm_film_percent": 15, "width_of_hyperbolic_range_eV": 0.0, "absorption_of_a_small_sphere_in_water_um2_per_um3": {"400 to 700 nm": 6.7, "700 to 1350 nm": 2.9}, "mean_interband_ε2_from_800_to_2500_nm": 33}, "ground_state": {"method": "r²SCAN", "program": "dft", "energy_above_hull_meV_per_atom": 0, "magnetic_order": "none"}, "notes_on_the_results": {"notes": ["The free electrons' plasma energy is 1.80 eV (1.6 along a, 1.7 along b and 2.1 along c). The plasmon is given for light polarised along c, where the crystal conducts best. That polarisation's ε₁ first rises through zero at 0.20 eV, but with an ε₂ of 61 that is too damped to count as a plasmon. The lowest zero that is sharp, or has little loss, is the plasmon at 14.26 eV.", "Up to 8 eV, the mean ε₂ of the transitions between bands has local peaks of 37 at 0.6 eV and 34 at 3.2 eV. For light polarised along c, the ε₂ of the transitions between bands is already over 1 at 0.3 eV, the lowest energy that is looked at, so no onset is given. A clear window, in which it stays under 1 just above the plasmon, is looked for only where the plasmon lies under 5 eV.", "At 633 nm, depending on the polarisation, it reflects 53% along a, 55% along b and 52% along c, a contrast of 3 points.", "The absorption of a small sphere of it in water has no strong, clear peak between 0.5 and 5 eV, but rises to 47 μm² per μm³ by 5 eV. The sphere's plasmon needs ε₁ near −3.5 and a small ε₂.", "From 3.21 eV to 3.45 eV, ε₁ is negative for one polarisation and positive for another. But to count as hyperbolic it has to be larger in size than ε₂ in both, and no such range is 0.05 eV wide. Within that stretch it comes nearest at 3.32 eV, where ε is 1.8 + 29i along a, 3.0 + 36i along b and −3.2 + 35i along c."]}, "run_times": {"this_property": ["r²SCAN single point with independent-particle optics (16 atoms, 252 k-points, 126-point k-mesh for the optics, 258 bands, k·p interpolation between the k-points): 3.3 min on 4 vCPUs (AMD EPYC)."]}}